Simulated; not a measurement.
{"formula": "CsPbBr3", "space_group": "Pnma", "property": "surface energy and band edges", "of": {"face": "(0 0 1)", "termination": "Br, with Cs at 0.70 Å beneath it as cut"}, "method": {"name": "r²SCAN+rVV10 on a slab, with HSE06 for the band edges that are marked so", "program": "dft", "known_error": "In our tests on ten faces, ionisation energies were on average 0.4 eV off in HSE06 and 0.8 in r²SCAN, and up to 1.1 and 1.7 too low (MgO), and seven faces' affinities 0.3 and 0.4 eV off on average, and up to 0.9 and 1.2; the surface energy is untested."}, "notes": ["The cut breaks 13.6 Cs–Br (3.65 to 3.75 Å) bonds per nm², for the two new faces together.", "The slab is bare and stoichiometric. A learned potential (PET-OMat) chose its cut and starting positions, from which r²SCAN+rVV10 relaxed it, with its middle held. A reconstruction may have been missed.", "The remaining notes are on the crystal's structure and ground state.", "Without spin–orbit coupling, the gap in r²SCAN+rVV10 of a halide of Tl or Pb is typically about 10% too narrow.", "With spin–orbit coupling a gap in r²SCAN+rVV10 is usually too narrow, so it needn't be nearer the real one than the gap without."], "values": {"surface_energy_J_per_m2": 0.24, "ionisation_energy_eV": 6.1, "electron_affinity_eV": 2.86, "ionisation_energy_hse06_eV": 6.41, "electron_affinity_hse06_eV": 2.7, "gap_at_face_eV": 3.24, "tensile_surface_stress_averaged_over_directions_N_per_m": 0.0, "outer_atoms_move_out_from_slab_middle_A": {"Br": -0.02}}, "measured": ["Measured on CsPbBr3 (orthorhombic perovskite, Pnma): ionisation energy 5.61 eV (film, UPS).", "Measured on CsPbBr3 (orthorhombic perovskite, Pnma): ionisation energy 5.3 eV (polycrystalline film, measured in air, photoelectron spectroscopy in air)."], "structure": {"cell": {"a": 9.678, "b": 4.562, "c": 16.691}, "sites": [["Cs", "4c", 0.088, 0.25, 0.171], ["Pb", "4c", 0.3379, 0.25, 0.9375], ["Br", "4c", 0.1969, 0.25, 0.7873], ["Br", "4c", 0.3373, 0.25, 0.5011], ["Br", "4c", 0.4684, 0.25, 0.1151]], "relaxed_in": "r²SCAN+rVV10", "starting_structure": "a calculated one from the Materials Project", "slab": {"atoms": 40, "thickness_A": 33.4, "surface_cell": {"a": 4.56, "b": 9.68, "gamma": 90.0}}}, "ground_state": {"method": "r²SCAN+rVV10", "program": "dft", "energy_above_hull_meV_per_atom": 0, "magnetic_order": "none"}, "notes_on_the_results": {"notes": ["The values leave out spin–orbit coupling, which takes the crystal's gap from 3.24 to 2.73 eV, and can move both band edges.", "Another cut of this face gives 0.24 J/m².", "The remaining notes are on the crystal's structure and ground state.", "Another structure of this formula, a measured one (COD 4510745) in space group Pnma too but with its atoms arranged differently, lies 14 meV per atom above the crystal."]}, "run_times": {"this_property": ["The learned potential PET-OMat, first guess at the structure, which DFT may not use (20 atoms): 9 s on 4 vCPUs (AMD EPYC).", "The learned potential PET-OMat, screening and relaxations of candidate slabs, 3 runs (at most 128 atoms): from 43 s (1 face) to 8.7 min (13 faces) on 16 vCPUs (AMD EPYC), summing to 11 min.", "r²SCAN+rVV10 relaxation in a fixed cell, 10 runs (cell with vacuum): from 18 s (20 atoms, 8 k-points, 5 steps) to 69 s (60 atoms, 4 k-points, 7 steps) on 16 vCPUs (AMD EPYC), summing to 5.5 min.", "r²SCAN+rVV10 single point, 11 runs (cell with vacuum): from 11 s (40 atoms, 3 k-points) to 52 s (60 atoms, 10 k-points) on 16 vCPUs (AMD EPYC), summing to 5.0 min.", "r²SCAN+rVV10 single point, 6 runs (20 atoms): from 18 s (30 k-points) to 27 s (15 k-points, cell with vacuum) on 4 vCPUs (AMD EPYC), summing to 2.0 min.", "r²SCAN+rVV10 single point with band energies, 5 runs (cell with vacuum): from 43 s (40 atoms, 15 k-points, bands at 18 k-points) to 2.2 min (60 atoms, 10 k-points, bands at 18 k-points) on 16 vCPUs (AMD EPYC), summing to 6.5 min.", "r²SCAN+rVV10 single point with band energies, 2 runs (20 atoms, bands at 1 k-point): 9 s (8 k-points) and 12 s (18 k-points) on 4 vCPUs (AMD EPYC).", "HSE06 single point with band energies (20 atoms, 8 k-points, bands at 3 k-points): 23 s on 32 vCPUs (AMD EPYC).", "HSE06 single point, 4 runs (cell with vacuum): from 29 s (20 atoms, 6 k-points) to 52 s (40 atoms, 3 k-points) on 16 vCPUs (AMD EPYC), summing to 2.7 min.", "Together these used 8.5 vCPU-hours.", "These runs were for 5 cuts of its faces together."]}}